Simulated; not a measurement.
{"formula": "Na2AgHgF8", "space_group": "P-1", "property": "refractive index and optical absorption", "method": {"name": "r²SCAN by independent particles, moved to HSE06's gap, without excitons, local fields, phonons or spin–orbit coupling", "program": "dft", "known_error": "We have no test on magnets, and in our tests on 54 other crystals with direct gaps over 1.2 eV, it missed the refractive index measured below the gap by 3% on average."}, "notes": ["In a magnet one shift for all transitions is crude, and those within an ion's own shell, which colour many such crystals, are missing. If p, d or f levels of Hg form a band edge, spin–orbit coupling mixes them, which can brighten a weak or forbidden transition, though not one that parity forbids, and can shrink the spread between polarisations.", "The onsets share the error of HSE06's gap. We have no test on such magnets, and in our tests on 44 magnetic insulators of 3d metals HSE06 missed the measured gap by 0.7 eV on average.", "The remaining notes are on the crystal's structure and ground state.", "r²SCAN can choose the wrong magnetic order, or give one to a crystal that really has none."], "caution": "The crystal's structure or ground state is in some doubt; see the notes after the results.", "values": {"refractive_index_at_long_wavelengths": 1.73, "electronic_permittivity": 3.0, "refractive_index_at_589_nm": 1.81, "refractive_index_at_589_nm_by_polarisation": {"at 47° from b": 1.47, "at 45° from a": 1.91, "at 43° from b": 2.0}, "birefringence_at_long_wavelengths": 0.446, "birefringence_at_589_nm": 0.537, "abbe_number": null, "onset_of_direct_absorption_at_1_per_μm_eV": 2.94, "onset_above_band_gap_eV": 0.69, "onset_of_direct_absorption_at_10_per_μm_eV": 2.94, "direct_absorption_at_589_nm_per_μm": 0, "efficiency_of_an_ideal_solar_cell_0.5_μm_thick_by_direct_absorption_percent": 3.0}, "structure": {"cell": {"a": 3.948, "b": 5.366, "c": 7.906, "alpha": 82.2, "beta": 88.35, "gamma": 82.29}, "sites": [["Na", "2i", 0.4972, 0.4966, 0.7517], ["Ag", "1a", 0, 0, 0], ["Hg", "1b", 0, 0, 0.5], ["F", "2i", 0.0552, 0.2587, 0.2869], ["F", "2i", 0.0687, 0.2173, 0.79], ["F", "2i", 0.4067, 0.7653, 0.971], ["F", "2i", 0.4419, 0.7597, 0.4667]], "relaxed_in": "r²SCAN", "starting_structure": "a calculated one from the Alexandria database"}, "ground_state": {"method": "r²SCAN", "program": "dft", "energy_above_hull_meV_per_atom": 17, "magnetic_order": "ferromagnetic", "kind_of_order_is_decided_in_this_method": false}, "notes_on_the_results": {"notes": ["Every transition is moved up by 1.41 eV, which makes the least direct gap 2.94 eV, as in HSE06. The band gap in HSE06 is 2.25 eV, and without a phonon or the flip of a spin nothing is absorbed between the two.", "The transition across r²SCAN's least direct gap, at Γ, is forbidden or nearly so: its Kane energy 2|p|²/m is under 0.01 eV. The first transition at that point whose mean Kane energy is 1 eV or more lies 2.13 eV higher. But absorption is strong just above that gap, so the transition across the least direct gap doesn't describe the edge.", "Some polarisation reaches 1 per μm at 2.94 eV, and each has done so by 3.35 eV. But they don't all reach it at once until 3.54 eV.", "Up to 10 eV, the mean ε₂, smoothed by 0.1 eV, has peaks of 2.4 at 4.6 eV, 4.9 at 5.3 eV, 5.1 at 6.2 eV and 0.77 at 8.4 eV.", "The mean index rises by 0.0810 from 656 to 486 nm, for an Abbe number of 10.0, which doesn't count, since with the flip of a spin the crystal could absorb some of that light across its band gap.", "Sunlight (AM1.5G) offers 9.8 mA/cm² above the band gap of 2.25 eV, of which a film 500 nm thick on a mirror, with no reflection at its front, absorbs 1.7 by direct transitions. With only the radiative loss of a perfect absorber with that gap, a film's efficiency would be 3.0%.", "The remaining notes are on the crystal's structure and ground state.", "The magnetic order is undecided, since the lowest states are too close to rank with confidence.", "At its size, the gap in r²SCAN is typically 20 to 40% too narrow, by our tests, and can be under half the real one."]}, "run_times": {"this_property": ["HSE06 single point with band energies (12 atoms, 64 k-points, bands at 3 k-points, spin-polarised): 23 s on 16 vCPUs (AMD EPYC).", "r²SCAN single point with independent-particle optics (12 atoms, 240 k-points, 120-point k-mesh for the optics, 93 bands, k·p interpolation between the k-points, spin-polarised): 37 s on 16 vCPUs (Intel Xeon).", "r²SCAN single point with independent-particle optics (12 atoms, 240 k-points, 1 k-point for the optics, 18 empty bands, spin-polarised): 54 s on 16 vCPUs (Intel Xeon).", "Together these used 30 vCPU-minutes."]}}